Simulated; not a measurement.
{"formula": "MgTe", "space_group": "P6_3mc", "property": "the gap and the moments in a hybrid functional", "method": {"name": "a hybrid functional, starting from the crystal as relaxed in r²SCAN+rVV10", "program": "dft", "settings": {"hybrid": "r2SCANh"}, "run_in": "r²SCANh", "as_run": ["The DFT code calculated the crystal as relaxed in r²SCAN+rVV10, with no atom moved, in r²SCANh, which has 10% exact exchange at every range, with the rest of exchange and correlation from r²SCAN."], "in_general": "Bands and any moments are made self-consistent in the hybrid from the ground state's magnetic order, with atoms held and without spin–orbit coupling. The less a crystal screens, the more exact exchange it needs. In our tests against 125 nonmagnetic solids' measured gaps, HSE06 was mostly nearer where PBE0 gave under 5 eV, which averaged 0.5 too wide. PBE0 was nearer above. Beyond 6.5 eV both fell short. The DFT code gives the levels and the moments, and our own scripts find the band edges among them.", "caveats": ["Spin–orbit coupling, which is left out, may narrow this gap. In our tests on 257 tellurides, pooled over methods from PBE and r²SCAN to hybrids and G₀W₀, it took 0.2 eV off the gap in the median, and up to 0.6."]}, "notes": ["The DFT code calculated the crystal as relaxed in r²SCAN+rVV10, with no atom moved, in r²SCANh, which has 10% exact exchange at every range, with the rest of exchange and correlation from r²SCAN."], "structure": {"cell": {"a": 4.559, "c": 7.426}, "sites": [["Mg", "2b", "1/3", "2/3", 0], ["Te", "2b", "1/3", "2/3", 0.3762]], "relaxed_in": "r²SCAN+rVV10", "starting_structure": "a measured one from the Crystallography Open Database"}, "values": {"band_gap_by_r²SCANh_in_eV": 3.69}, "notes_on_the_results": {"notes": ["Band gap (r²SCANh): 3.69 eV, direct, at Γ. Spin–orbit coupling, which is left out, may narrow this gap. In our tests on 257 tellurides, pooled over methods from PBE and r²SCAN to hybrids and G₀W₀, it took 0.2 eV off the gap in the median, and up to 0.6. r²SCAN+rVV10's own gap is 3.16 eV, and direct."]}, "run_times": {"this_calculation": ["r²SCANh single point with band energies (4 atoms, 48 k-points, bands at 4 k-points): 27 s on 16 vCPUs (Intel Xeon)."]}}